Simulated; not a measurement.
{"formula": "KMnBr5", "space_group": "P-1", "property": "relaxed structure and formation energy", "method": {"name": "r²SCAN+U+rVV10 (U = 1.7 eV on Mn)", "program": "dft", "known_error": "On oxides and halides with a U in our tests, it missed measured formation enthalpies by 0.03 eV per atom and volumes by 2% on average. Its competing phases and elements may have used any of our builds. Put on one zero, their energies agreed within 0.13 meV per atom in nine of ten, but about one magnetic run in fifty ended in another state."}, "notes": ["A learned potential took the relaxation's first steps, and DFT finished it. No distortion of lower symmetry was looked for, except any that an order of spins or orbitals brings, so the crystal may be unstable against one.", "The hull is built from a list of measured and predicted phases of these elements, in the same method. Most of those were relaxed by a learned potential and then loosely by DFT, which in a few left the potential's cell as it was.", "The energies of the metals with a U, and of O₂, F₂ and Cl₂, each have a shift that is fitted to measured formation enthalpies.", "A label such as Mn1 counts that element's sites, in the structure's order.", "The formation energy is relative to bcc K, Mn's fitted energy and solid Br₂.", "Our list of phases has no other structure of this formula, so none was compared.", "In our tests on five chlorides and bromides, the gap in r²SCAN with a U was up to 1.5 eV too narrow.", "r²SCAN+U+rVV10 can choose the wrong magnetic order, or give one to a crystal that really has none."], "caution": "Some of these results are doubtful; see the notes after them.", "structure": {"cell": {"a": 7.085, "b": 7.308, "c": 9.878, "alpha": 72.05, "beta": 72.97, "gamma": 63}, "sites": [["K", "2i", 0.3929, 0.4138, 0.3269], ["Mn", "1a", 0, 0, 0], ["Mn", "1b", 0, 0, 0.5], ["Br", "2i", 0.0751, 0.1025, 0.7319], ["Br", "2i", 0.0895, 0.6287, 0.6218], ["Br", "2i", 0.1921, 0.6289, 0.9896], ["Br", "2i", 0.3807, 0.9112, 0.3896], ["Br", "2i", 0.4342, 0.8753, 0]], "relaxed_in": "r²SCAN+U+rVV10 (U = 1.7 eV on Mn)", "before_relaxation": {"source": "a calculated one from the Alexandria database", "space_group": "C2/c", "cell": {"a": 14.071, "b": 7.387, "c": 10.172, "beta": 111.38}, "sites": [["K", "4e", 0, 0.4774, 0.25], ["Mn", "4a", 0, 0, 0], ["Br", "4e", 0, 0.9231, 0.25], ["Br", "8f", 0.1314, 0.2293, 0.0921], ["Br", "8f", 0.1309, 0.2304, 0.5406]]}}, "values": {"formation_energy_eV_per_atom": -1.057, "energy_above_hull_meV_per_atom": 75, "band_gap_eV": 0.53, "gap_is_direct": false, "least_direct_gap_eV": 0.58, "density_g_per_cm3": 3.84, "volume_Å3_per_atom": 30.46, "magnetic_order": "ferromagnetic", "kind_of_order_is_decided_in_this_method": true, "net_moment_μB_per_formula_unit": 4.0, "dimensions_of_bonding": 3, "is_polar": false, "nearest_neighbours_Å": {"Br–Br": 2.4, "Mn–Br": 2.44, "K–Br": 3.34}, "neighbours": {"K": "12 Br at 3.34 to 3.99 Å [1 more Br at 4.47 Å]", "Mn1": "6 Br (2 at 2.44, 2 at 2.48 and 2 at 2.78 Å) [MnBr₆ octahedron, uneven bonds, angles 71 to 109°]", "Mn2": "6 Br (2 at 2.45, 2 at 2.47 and 2 at 2.87 Å) [MnBr₆ octahedron, uneven bonds, angles 87 to 93°]", "Br1": "2 Mn at 2.48 and 2.87 Å (135° apart) and 2 K at 3.61 and 3.99 Å", "Br2 and Br4": "1 Mn at 2.45 to 2.47 Å and 3 K at 3.34 to 3.83 Å", "Br3": "1 Mn at 2.44 Å and 2 K at 3.59 and 3.62 Å", "Br5": "1 Br at 2.40 Å, 1 Mn at 2.78 Å (Br–Br–Mn 120°) and 2 K at 3.94 and 3.99 Å"}, "lowest_mixture_of_other_formulas": [{"formula": "KBr3", "space_group": "Pnma", "share_of_atoms": 0.571, "formation_energy_eV_per_atom": -1.036, "structure_is_by_analogy": true}, {"formula": "MnBr2", "space_group": "P-3m1", "share_of_atoms": 0.429, "formation_energy_eV_per_atom": -1.259, "structure_is_from": "the Materials Project"}], "energy_above_that_mixture_meV_per_atom": 75}, "notes_on_the_results": {"notes": ["The crystal's relaxation began in space group C2/c with 14 atoms in the primitive cell, and didn't keep that symmetry.", "Through its 6 Br, each Mn shares corners with 2 Mn (Mn–Br–Mn 135°). That count leaves out K.", "Occupations of the d shells' natural orbitals, out of 1 for each spin, with U = 1.7 eV on Mn: Mn1, majority 1.00 × 3, 0.99, 0.75 and minority 0.24, 0.11, 0.06, 0.05 × 2; Mn2, majority 1.00 × 3, 0.98, 0.73 and minority 0.26, 0.11, 0.06, 0.05 × 2.", "The electrons with a U may settle in several states, and this is the lowest that a search found in this cell.", "The band gap is indirect, from the zone-boundary point k = (0, 0, 0.5) to a point near k = (0.2, −0.13, 0.49). At their nearest, the two edges' k-points lie 0.27 Å⁻¹ apart. Both edges of the gap belong to the majority spin. The least direct gap within one spin lies at the zone-boundary point k = (0.5, 0.5, 0.5). Here k is in the reciprocal axes of the conventional cell."]}, "run_times": {"relaxation_and_ground_state": ["The learned potential PET-OMat, first guess at the structure, which DFT may not use (14 atoms): 11 s on 4 vCPUs (AMD EPYC).", "r²SCAN+U+rVV10 single point, 59 runs (spin-polarised): from 5 s (14 atoms, 32 k-points, light settings) to 3.2 min (28 atoms, 120 k-points) on 16 vCPUs, summing to 31 min.", "r²SCAN+U+rVV10 search for the lowest filling of the orbitals, 2 runs (14 atoms, spin-polarised, light settings): 1.7 min (8 k-points) and 3.5 min (9 k-points) on 4 vCPUs (Intel Xeon).", "r²SCAN+U+rVV10 search for the lowest filling of the orbitals (28 atoms, 4 k-points, spin-polarised, light settings): 45 s on 16 vCPUs (Intel Xeon).", "r²SCAN+U+rVV10 relaxation, 11 runs (spin-polarised): from 13 s (14 atoms, 48 k-points, 6 steps) to 7.5 min (28 atoms, 60 k-points, 24 steps) on 16 vCPUs, summing to 17 min.", "r²SCAN+U+rVV10 single point with band energies, 3 runs (14 atoms, 108 k-points, spin-polarised): from 12 s (bands at 30 k-points) to 74 s (bands at 197 k-points) on 16 vCPUs, summing to 2.2 min.", "Together these used 14 vCPU-hours."]}}